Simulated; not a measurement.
{"formula": "Cd2Si2AsP3", "space_group": "C2", "property": "surface energy and band edges", "of": {"face": "(1 0 0)", "termination": "half a plane of P, with CdSi at 1.29 Å beneath it as cut"}, "method": {"name": "r²SCAN on a slab, with HSE06 for the band edges that are marked so", "program": "dft", "known_error": "In our tests on ten faces, ionisation energies were on average 0.4 eV off in HSE06 and 0.8 in r²SCAN, and up to 1.1 and 1.7 too low (MgO), and seven faces' affinities 0.3 and 0.4 eV off on average, and up to 0.9 and 1.2; the surface energy is untested."}, "notes": ["The band edges are the crystal's own, and leave out the face's states in the gap.", "The cut leaves half of one plane on each side, and a face that ends in a whole plane can have very different values.", "The cut breaks 6.0 Cd–P (2.58 Å) and 6.0 Si–P (2.26 Å) bonds per nm², for the two new faces together.", "The slab is bare and stoichiometric. A learned potential (PET-OMat) chose its cut and starting positions, from which r²SCAN relaxed it, with its middle held. A reconstruction may have been missed.", "The remaining notes are on the crystal's structure and ground state.", "The gap in r²SCAN is typically 20 to 30% too narrow, by our tests."], "caution": "Some of these results are doubtful; see the notes after them.", "values": {"surface_energy_J_per_m2": 1.07, "ionisation_energy_eV": 5.75, "electron_affinity_eV": 4.22, "ionisation_energy_hse06_eV": 5.99, "electron_affinity_hse06_eV": 4.08, "gap_at_face_eV": 0.9, "filled_surface_states_above_valence_top_eV": 0.26, "empty_surface_states_below_conduction_bottom_eV": 0.37, "tensile_surface_stress_averaged_over_directions_N_per_m": 1.3, "outer_atoms_move_out_from_slab_middle_A": {"P": 0.12}}, "structure": {"cell": {"a": 12.007, "b": 5.73, "c": 5.77, "beta": 118.15}, "sites": [["Cd", "4c", 0.1289, 0, 0.8713], ["Si", "4c", 0.1271, 0.4871, 0.3822], ["As", "2a", 0, 0.7016, 0], ["P", "2b", 0, 0.2861, 0.5], ["P", "4c", 0.2497, 0.2394, 0.2969]], "relaxed_in": "r²SCAN", "starting_structure": "a calculated one from the Open Quantum Materials Database", "slab": {"atoms": 64, "thickness_A": 21.2, "surface_cell": {"a": 5.73, "b": 11.54, "gamma": 90.0}}}, "ground_state": {"method": "r²SCAN", "program": "dft", "energy_above_hull_meV_per_atom": 3, "magnetic_order": "none"}, "notes_on_the_results": {"notes": ["Relaxing forms new P–P bonds of 2.30 Å.", "It moves Si atoms by up to 1.1 Å, so the values are of a face that has rearranged, and may no longer end as it was cut.", "Another cut of this face gives 0.99 J/m², as the mean of its two sides.", "Another cut of this face, which the learned potential puts about as low or lower, wasn't calculated to the end or failed a check."]}, "run_times": {"this_property": ["The learned potential PET-OMat, first guess at the structure, which DFT may not use (8 atoms): 11 s on 4 vCPUs (AMD EPYC).", "The learned potential PET-OMat, screening and relaxations of candidate slabs, 3 runs (at most 128 atoms): from 60 s (1 face) to 8.2 min (15 faces) on 16 vCPUs (AMD EPYC), summing to 11 min.", "r²SCAN single point, 19 runs: from 9 s (24 atoms, 12 k-points, cell with vacuum) to 2.3 min (32 atoms, 100 k-points, cell with vacuum) on 16 vCPUs (AMD EPYC), summing to 14 min.", "r²SCAN single point, 8 runs: from 9 s (8 atoms, 72 k-points) to 58 s (48 atoms, 3 k-points, cell with vacuum) on 4 vCPUs, summing to 3.1 min.", "r²SCAN relaxation in a fixed cell, 2 runs (24 atoms, 9 k-points, cell with vacuum, 5 steps): 40 to 65 s each on 4 vCPUs.", "r²SCAN relaxation in a fixed cell, 8 runs (cell with vacuum): from 35 s (40 atoms, 9 k-points, 5 steps) to 95 s (64 atoms, 8 k-points, 7 steps) on 16 vCPUs (AMD EPYC), summing to 8.0 min.", "r²SCAN single point with band energies, 5 runs (cell with vacuum): from 53 s (40 atoms, 12 k-points, bands at 20 k-points) to 3.2 min (64 atoms, 15 k-points, bands at 22 k-points) on 16 vCPUs (AMD EPYC), summing to 9.2 min.", "r²SCAN single point with band energies, 2 runs (8 atoms, bands at 1 k-point): 9 s (60 k-points) and 9 s (48 k-points) on 4 vCPUs (AMD EPYC).", "HSE06 single point with band energies (8 atoms, 60 k-points, bands at 5 k-points): 30 s on 16 vCPUs (AMD EPYC).", "HSE06 single point, 5 runs (cell with vacuum): from 2.5 min (24 atoms, 4 k-points) to 2.1 h (48 atoms, 6 k-points) on 16 vCPUs (AMD EPYC), summing to 3.1 h.", "Together these used 61 vCPU-hours.", "These runs were for 6 cuts of its faces together."]}}